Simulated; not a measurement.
{"formula": "RbMnO2", "space_group": "P-1", "property": "infrared spectrum", "method": {"name": "r²SCAN+U (U = 1.7 eV on Mn), from the harmonic vibrations at Γ and the Born charges, with those charges from Berry phases, and with the electronic permittivity in HSE06", "program": "dft", "known_error": "In our tests of r²SCAN on 200 measured infrared and Raman lines of 41 crystals, half of the frequencies were within 1.6% and nine in ten within 7%, soft ones worst, but no intensity was compared with a measurement; none of those tests was on a magnet."}, "notes": ["In our tests HSE06's electronic permittivity was 5% below the measured one in MnO, and 7 to 25% below PBEsol+U's in four oxides.", "By symmetry, the optical modes are 36Ag, seen in Raman spectra alone; and 33Au, seen in infrared spectra alone.", "Only a few kinds of bond are examined in naming a mode's motion, so it may also stretch others.", "The lines are at their harmonic, transverse frequencies. Stability away from Γ wasn't calculated. Intensities are areas, averaged over directions and for a mole of the formula as it's written. A relative one has the largest as 100, and is null where symmetry forbids the line. Only the main shares of the kinetic energy are given.", "The remaining notes are on the crystal's structure and ground state.", "In our tests on oxides, the gap in r²SCAN with a U missed measured ones by 0.5 eV on average, and was about as often too wide as too narrow.", "r²SCAN+U can choose the wrong magnetic order, or give one to a crystal that really has none."], "structure": {"cell": {"a": 6.564, "b": 7.725, "c": 8.498, "alpha": 77.54, "beta": 88.49, "gamma": 78.83}, "sites": [["Rb", "2i", 0.0191, 0.457, 0.2673], ["Rb", "2i", 0.1535, 0.1113, 0.6185], ["Rb", "2i", 0.1724, 0.1291, 0.0288], ["Mn", "2i", 0.4016, 0.6729, 0.0487], ["Mn", "2i", 0.404, 0.6764, 0.3816], ["Mn", "2i", 0.4156, 0.6777, 0.7144], ["O", "2i", 0.2128, 0.763, 0.2007], ["O", "2i", 0.2277, 0.7686, 0.5365], ["O", "2i", 0.2284, 0.7772, 0.8626], ["O", "2i", 0.3888, 0.3807, 0.4464], ["O", "2i", 0.3897, 0.382, 0.1075], ["O", "2i", 0.3968, 0.3734, 0.7794]], "relaxed_in": "r²SCAN+U (U = 1.7 eV on Mn)", "starting_structure": "a calculated one from the Materials Project"}, "values": {"infrared_active_lines": 33, "strongest_line_cm-1": 470, "its_intensity_km_per_mol": 739, "total_intensity_km_per_mol": 2054, "highest_polar_longitudinal_frequency_cm-1": 693, "lines": [{"frequency_cm-1": 57, "symmetry": "Ag", "relative_intensity": null, "raman_active": true, "kinetic_energy": "Rb 97%"}, {"frequency_cm-1": 61, "symmetry": "Ag", "relative_intensity": null, "raman_active": true, "kinetic_energy": "Rb 97%"}, {"frequency_cm-1": 63, "symmetry": "Au", "relative_intensity": 2, "raman_active": false, "kinetic_energy": "Rb 63%, Mn 24%"}, {"frequency_cm-1": 67, "symmetry": "Au", "relative_intensity": 0, "raman_active": false, "kinetic_energy": "Rb 85%"}, {"frequency_cm-1": 70, "symmetry": "Ag", "relative_intensity": null, "raman_active": true, "kinetic_energy": "Rb 86%"}, {"frequency_cm-1": 71, "symmetry": "Au", "relative_intensity": 0, "raman_active": false, "kinetic_energy": "Rb 91%"}, {"frequency_cm-1": 77, "symmetry": "Ag", "relative_intensity": null, "raman_active": true, "kinetic_energy": "Rb 65%, Mn 19%, O 16%"}, {"frequency_cm-1": 83, "symmetry": "Ag", "relative_intensity": null, "raman_active": true, "kinetic_energy": "Rb 97%"}, {"frequency_cm-1": 85, "symmetry": "Au", "relative_intensity": 0, "raman_active": false, "kinetic_energy": "Rb 91%"}, {"frequency_cm-1": 90, "symmetry": "Au", "relative_intensity": 0, "raman_active": false, "kinetic_energy": "Rb 88%"}, {"frequency_cm-1": 92, "symmetry": "Ag", "relative_intensity": null, "raman_active": true, "kinetic_energy": "Rb 84%"}, {"frequency_cm-1": 97, "symmetry": "Au", "relative_intensity": 0, "raman_active": false, "kinetic_energy": "Rb 93%"}, {"frequency_cm-1": 104, "symmetry": "Au", "relative_intensity": 0, "raman_active": false, "kinetic_energy": "Rb 80%"}, {"frequency_cm-1": 106, "symmetry": "Ag", "relative_intensity": null, "raman_active": true, "kinetic_energy": "Rb 88%"}, {"frequency_cm-1": 108, "symmetry": "Ag", "relative_intensity": null, "raman_active": true, "kinetic_energy": "Rb 95%"}, {"frequency_cm-1": 112, "symmetry": "Ag", "relative_intensity": null, "raman_active": true, "kinetic_energy": "Rb 70%, Mn 17%"}, {"frequency_cm-1": 119, "symmetry": "Au", "relative_intensity": 4, "raman_active": false, "kinetic_energy": "Rb 73%"}, {"frequency_cm-1": 123, "symmetry": "Ag", "relative_intensity": null, "raman_active": true, "kinetic_energy": "Mn 40%, Rb 39%, O 20%"}, {"frequency_cm-1": 133, "symmetry": "Ag", "relative_intensity": null, "raman_active": true, "kinetic_energy": "Rb 35%, Mn 35%, O 30%"}, {"frequency_cm-1": 142, "symmetry": "Au", "relative_intensity": 0, "raman_active": false, "kinetic_energy": "Mn 52%, O 38%"}, {"frequency_cm-1": 153, "symmetry": "Ag", "relative_intensity": null, "raman_active": true, "kinetic_energy": "Mn 44%, O 39%, Rb 17%"}, {"frequency_cm-1": 158, "symmetry": "Au", "relative_intensity": 7, "raman_active": false, "kinetic_energy": "Rb 55%, Mn 28%, O 18%"}, {"frequency_cm-1": 164, "symmetry": "Ag", "relative_intensity": null, "raman_active": true, "kinetic_energy": "O 52%, Mn 40%"}, {"frequency_cm-1": 170, "symmetry": "Au", "relative_intensity": 0, "raman_active": false, "kinetic_energy": "Mn 61%, O 28%"}, {"frequency_cm-1": 185, "symmetry": "Ag", "relative_intensity": null, "raman_active": true, "kinetic_energy": "Mn 55%, O 42%"}, {"frequency_cm-1": 192, "symmetry": "Au", "relative_intensity": 0, "raman_active": false, "kinetic_energy": "Mn 55%, O 42%"}, {"frequency_cm-1": 201, "symmetry": "Ag", "relative_intensity": null, "raman_active": true, "kinetic_energy": "Mn 61%, O 31%"}, {"frequency_cm-1": 208, "symmetry": "Au", "relative_intensity": 0, "raman_active": false, "kinetic_energy": "O 56%, Mn 42%"}, {"frequency_cm-1": 212, "symmetry": "Au", "relative_intensity": 0, "raman_active": false, "kinetic_energy": "O 70%, Mn 27%"}, {"frequency_cm-1": 218, "symmetry": "Ag", "relative_intensity": null, "raman_active": true, "kinetic_energy": "O 65%, Mn 32%"}, {"frequency_cm-1": 223, "symmetry": "Ag", "relative_intensity": null, "raman_active": true, "kinetic_energy": "Mn 56%, O 42%"}, {"frequency_cm-1": 232, "symmetry": "Ag", "relative_intensity": null, "raman_active": true, "kinetic_energy": "Mn 59%, O 40%"}, {"frequency_cm-1": 233, "symmetry": "Au", "relative_intensity": 0, "raman_active": false, "kinetic_energy": "O 80%, Mn 19%"}, {"frequency_cm-1": 235, "symmetry": "Ag", "relative_intensity": null, "raman_active": true, "kinetic_energy": "O 66%, Mn 32%"}, {"frequency_cm-1": 239, "symmetry": "Au", "relative_intensity": 0, "raman_active": false, "kinetic_energy": "O 77%, Mn 20%"}, {"frequency_cm-1": 274, "symmetry": "Ag", "relative_intensity": null, "raman_active": true, "kinetic_energy": "O 68%, Mn 31%"}, {"frequency_cm-1": 281, "symmetry": "Au", "relative_intensity": 0, "raman_active": false, "kinetic_energy": "O 66%, Mn 34%", "motion": "stretches Mn–O"}, {"frequency_cm-1": 296, "symmetry": "Au", "relative_intensity": 0, "raman_active": false, "kinetic_energy": "O 77%, Mn 23%"}, {"frequency_cm-1": 311, "symmetry": "Ag", "relative_intensity": null, "raman_active": true, "kinetic_energy": "O 53%, Mn 46%"}, {"frequency_cm-1": 320, "symmetry": "Au", "relative_intensity": 0, "raman_active": false, "kinetic_energy": "Mn 68%, O 32%"}, {"frequency_cm-1": 324, "symmetry": "Ag", "relative_intensity": null, "raman_active": true, "kinetic_energy": "O 67%, Mn 33%"}, {"frequency_cm-1": 334, "symmetry": "Au", "relative_intensity": 0, "raman_active": false, "kinetic_energy": "Mn 68%, O 31%"}, {"frequency_cm-1": 335, "symmetry": "Ag", "relative_intensity": null, "raman_active": true, "kinetic_energy": "Mn 71%, O 28%"}, {"frequency_cm-1": 353, "symmetry": "Au", "relative_intensity": 22, "raman_active": false, "kinetic_energy": "O 65%, Mn 34%", "motion": "stretches Mn–O"}, {"frequency_cm-1": 369, "symmetry": "Ag", "relative_intensity": null, "raman_active": true, "kinetic_energy": "O 88%"}, {"frequency_cm-1": 432, "symmetry": "Au", "relative_intensity": 4, "raman_active": false, "kinetic_energy": "O 98%", "motion": "stretches Mn–O"}, {"frequency_cm-1": 444, "symmetry": "Ag", "relative_intensity": null, "raman_active": true, "kinetic_energy": "O 99%", "motion": "stretches Mn–O"}, {"frequency_cm-1": 470, "symmetry": "Au", "relative_intensity": 100, "raman_active": false, "kinetic_energy": "O 69%, Mn 31%", "motion": "stretches Mn–O"}, {"frequency_cm-1": 476, "symmetry": "Ag", "relative_intensity": null, "raman_active": true, "kinetic_energy": "O 72%, Mn 28%", "motion": "stretches Mn–O"}, {"frequency_cm-1": 483, "symmetry": "Ag", "relative_intensity": null, "raman_active": true, "kinetic_energy": "O 93%", "motion": "stretches Mn–O"}, {"frequency_cm-1": 488, "symmetry": "Au", "relative_intensity": 0, "raman_active": false, "kinetic_energy": "O 94%", "motion": "stretches Mn–O"}, {"frequency_cm-1": 490, "symmetry": "Ag", "relative_intensity": null, "raman_active": true, "kinetic_energy": "O 79%, Mn 21%", "motion": "stretches Mn–O"}, {"frequency_cm-1": 490, "symmetry": "Au", "relative_intensity": 43, "raman_active": false, "kinetic_energy": "O 70%, Mn 30%", "motion": "stretches Mn–O"}, {"frequency_cm-1": 496, "symmetry": "Au", "relative_intensity": 12, "raman_active": false, "kinetic_energy": "O 80%, Mn 20%", "motion": "stretches Mn–O"}, {"frequency_cm-1": 496, "symmetry": "Ag", "relative_intensity": null, "raman_active": true, "kinetic_energy": "O 83%, Mn 16%", "motion": "stretches Mn–O"}, {"frequency_cm-1": 500, "symmetry": "Ag", "relative_intensity": null, "raman_active": true, "kinetic_energy": "O 80%, Mn 20%", "motion": "stretches Mn–O"}, {"frequency_cm-1": 501, "symmetry": "Au", "relative_intensity": 23, "raman_active": false, "kinetic_energy": "O 91%", "motion": "stretches Mn–O"}, {"frequency_cm-1": 548, "symmetry": "Au", "relative_intensity": 2, "raman_active": false, "kinetic_energy": "O 94%", "motion": "stretches Mn–O"}, {"frequency_cm-1": 548, "symmetry": "Ag", "relative_intensity": null, "raman_active": true, "kinetic_energy": "O 90%", "motion": "stretches Mn–O"}, {"frequency_cm-1": 556, "symmetry": "Ag", "relative_intensity": null, "raman_active": true, "kinetic_energy": "O 94%", "motion": "stretches Mn–O"}, {"frequency_cm-1": 559, "symmetry": "Au", "relative_intensity": 0, "raman_active": false, "kinetic_energy": "O 92%", "motion": "stretches Mn–O"}, {"frequency_cm-1": 583, "symmetry": "Ag", "relative_intensity": null, "raman_active": true, "kinetic_energy": "O 91%", "motion": "stretches Mn–O"}, {"frequency_cm-1": 587, "symmetry": "Au", "relative_intensity": 12, "raman_active": false, "kinetic_energy": "O 93%", "motion": "stretches Mn–O"}, {"frequency_cm-1": 599, "symmetry": "Au", "relative_intensity": 0, "raman_active": false, "kinetic_energy": "O 84%, Mn 16%", "motion": "stretches Mn–O"}, {"frequency_cm-1": 602, "symmetry": "Ag", "relative_intensity": null, "raman_active": true, "kinetic_energy": "O 86%", "motion": "stretches Mn–O"}, {"frequency_cm-1": 609, "symmetry": "Au", "relative_intensity": 36, "raman_active": false, "kinetic_energy": "O 69%, Mn 31%", "motion": "stretches Mn–O"}, {"frequency_cm-1": 619, "symmetry": "Ag", "relative_intensity": null, "raman_active": true, "kinetic_energy": "O 74%, Mn 26%", "motion": "stretches Mn–O"}, {"frequency_cm-1": 638, "symmetry": "Ag", "relative_intensity": null, "raman_active": true, "kinetic_energy": "O 75%, Mn 25%", "motion": "stretches Mn–O"}, {"frequency_cm-1": 643, "symmetry": "Au", "relative_intensity": 1, "raman_active": false, "kinetic_energy": "O 77%, Mn 23%", "motion": "stretches Mn–O"}]}, "ground_state": {"method": "r²SCAN+U", "program": "dft", "energy_above_hull_meV_per_atom": 0, "magnetic_order": "antiferromagnetic"}, "notes_on_the_results": {"notes": ["The Born charges, as means over directions and each element's atoms, are 1.29 for Rb, 2.54 for Mn and −1.92 for O. A line's dipole needn't follow from the mean Born charges, since their principal values run from 0.91 to 1.94 for Rb, from 0.99 to 4.69 for Mn and from −2.98 to −1.01 for O."]}, "run_times": {"this_property": ["r²SCAN+U finite-difference Γ-point phonons with their ground state (48 atoms, 24 k-points, spin-polarised): 77 min on 16 vCPUs (Intel Xeon).", "r²SCAN+U single point with Berry-phase polarisation, 73 runs (48 atoms, 36 k-points, spin-polarised): 54 s to 5.2 min each on 16 vCPUs, summing to 3.1 h.", "HSE06 single point (48 atoms, 8 k-points, spin-polarised): 50 min on 16 vCPUs (Intel Xeon).", "HSE06 DFPT permittivity and Born charges with their ground state (48 atoms, 8 k-points, further k-points of its own for the field's response, spin-polarised): 39 min on 32 vCPUs (Intel Xeon).", "Together these used 105 vCPU-hours."]}}